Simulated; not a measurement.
{"formula": "K3AcNp2Te6", "space_group": "C2/m", "property": "band gap", "method": {"name": "HSE06, without phonons or spin–orbit coupling", "program": "dft", "known_error": "We have no test on such magnets, and in our tests on four magnetic dioxides of actinides HSE06 missed the measured gap by 0.3 eV on average."}, "notes": ["The least direct gap is taken within one spin.", "Spin–orbit coupling, which is left out, splits the 5f bands of neptunium, and may change this gap markedly.", "HSE06 with spin–orbit coupling isn't set up here for magnets.", "Coordinates of k are in the reciprocal axes of the conventional cell.", "The remaining notes are on the crystal's structure and ground state.", "A partly filled 5f shell has several states in r²SCAN, and a calculation can end in one that is up to 0.1 eV per atom above the lowest, with another gap and another ranking of the magnetic orders.", "The ground state's moments on neptunium are the spins alone, without the orbital moments that spin–orbit coupling brings. The real moments on neptunium, and their order, may be quite different, or they may vanish.", "Spin–orbit coupling, which is left out, splits the 5f bands of neptunium, and may change the band gap markedly.", "r²SCAN+rVV10 can choose the wrong magnetic order, or give one to a crystal that really has none."], "caution": "Some of these results are doubtful; see the notes after them.", "structure": {"cell": {"a": 8.074, "b": 14.015, "c": 8.537, "beta": 108.54}, "sites": [["K", "2a", 0, 0, 0], ["K", "4g", 0, 0.3368, 0], ["Ac", "2d", 0, 0.5, 0.5], ["Np", "4h", 0, 0.1673, 0.5], ["Te", "4i", 0.2271, 0, 0.7193], ["Te", "8j", 0.2465, 0.3275, 0.7207]], "relaxed_in": "r²SCAN+rVV10", "starting_structure": "a calculated one from the Alexandria database"}, "values": {"band_gap_eV": 1.58, "gap_type": "indirect", "valence_top_at": "Γ", "conduction_bottom_at": "zone-boundary point k = (0, 1, 0)", "least_direct_gap_eV": 2.09, "least_direct_gap_at": "zone-boundary point k = (0.5, 0.5, −0.5)", "band_gap_with_spin_orbit_eV": null}, "ground_state": {"method": "r²SCAN+rVV10", "program": "dft", "energy_above_hull_meV_per_atom": 6, "band_gap_eV": 1.0, "magnetic_order": "ferromagnetic", "kind_of_order_is_decided_in_this_method": false}, "notes_on_the_results": {"notes": ["Both edges belong to the majority spin.", "HSE06's state is the lower of two that were found with the d or f orbitals filled differently, by 16 meV per atom.", "The remaining notes are on the crystal's structure and ground state.", "The magnetic order is undecided, since the states that were compared may fill their orbitals differently."]}, "run_times": {"this_property": ["HSE06 single point with band energies, 2 runs (12 atoms, 12 k-points, bands at 6 k-points, spin-polarised): 5.7 to 6.2 min each on 32 vCPUs (Intel Xeon).", "PBEsol+U single point, 2 runs (12 atoms, 6 k-points, spin-polarised): 26 s to 3.9 min each on 4 vCPUs (Intel Xeon).", "PBEsol+U search for the lowest filling of the orbitals (12 atoms, 6 k-points, spin-polarised, light settings): 2.8 min on 4 vCPUs (Intel Xeon).", "Together these used 6.8 vCPU-hours."]}}